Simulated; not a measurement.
{"formula": "V3Sb2", "space_group": "C2/m", "property": "Raman spectrum", "method": {"name": "harmonic modes at Γ, from force constants by displacements in r²SCAN", "program": "The DFT code, with our own scripts for the modes and their symmetries", "known_error": "In our tests on 8 metals, half of 23 measured Raman lines were met within 2.1%, but three were 13 to 15% off."}, "notes": ["Only a few kinds of bond are examined in naming a mode's motion, so it may also stretch others.", "The lines' areas aren't calculated.", "Scattering by magnons is left out.", "The k-points can move a metal's low modes far: in our tests a denser mesh raised one by half in one metal, and made a large imaginary one real in another.", "The values leave out spin–orbit coupling.", "The remaining notes are on the crystal's structure and ground state.", "A non-collinear magnetic order, of which none was calculated, may be lower.", "r²SCAN can give a metal moments that are too large, or that the real one lacks, and can choose the wrong order.", "r²SCAN's large moments on V made several metals' volumes over 5% too large in our tests."], "caution": "Some of these results are doubtful; see the notes after them.", "structure": {"cell": {"a": 9.501, "b": 5.849, "c": 7.317, "beta": 112.95}, "sites": [["V", "4i", 0.0916, 0, 0.3485], ["V", "8j", 0.1462, 0.2472, 0.6767], ["Sb", "4i", 0.1646, 0, 0.0071], ["Sb", "4i", 0.3928, 0, 0.6665]], "relaxed_in": "r²SCAN", "starting_structure": "a calculated one from the Materials Project"}, "values": {"lines_allowed_by_symmetry": 15, "strongest_line_cm-1": null, "strongest_line_percent_of_area": null, "strongest_line_efficiency_1e-9_per_cm_per_sr": null, "total_efficiency_1e-9_per_cm_per_sr": null, "lines": [{"frequency_cm-1": 85, "symmetry": "Bg", "kinetic_energy_and_motion": "Sb 76%, V 24%"}, {"frequency_cm-1": 101, "symmetry": "Ag", "kinetic_energy_and_motion": "Sb 71%, V 29%"}, {"frequency_cm-1": 105, "symmetry": "Ag", "kinetic_energy_and_motion": "Sb 88%"}, {"frequency_cm-1": 119, "symmetry": "Ag", "kinetic_energy_and_motion": "Sb 87%"}, {"frequency_cm-1": 122, "symmetry": "Bg", "kinetic_energy_and_motion": "Sb 87%"}, {"frequency_cm-1": 149, "symmetry": "Ag", "kinetic_energy_and_motion": "Sb 79%, V 21%"}, {"frequency_cm-1": 179, "symmetry": "Ag", "kinetic_energy_and_motion": "V 96%"}, {"frequency_cm-1": 194, "symmetry": "Bg", "kinetic_energy_and_motion": "V 97%"}, {"frequency_cm-1": 210, "symmetry": "Bg", "kinetic_energy_and_motion": "V 95%; stretches V–Sb"}, {"frequency_cm-1": 227, "symmetry": "Ag", "kinetic_energy_and_motion": "V 88%"}, {"frequency_cm-1": 238, "symmetry": "Ag", "kinetic_energy_and_motion": "V 83%, Sb 17%; stretches V–Sb"}, {"frequency_cm-1": 240, "symmetry": "Bg", "kinetic_energy_and_motion": "V 88%; stretches V–Sb"}, {"frequency_cm-1": 254, "symmetry": "Bg", "kinetic_energy_and_motion": "V 83%, Sb 17%; stretches V–Sb"}, {"frequency_cm-1": 257, "symmetry": "Ag", "kinetic_energy_and_motion": "V 80%, Sb 20%; stretches V–Sb"}, {"frequency_cm-1": 280, "symmetry": "Ag", "kinetic_energy_and_motion": "V 78%, Sb 22%; stretches V–Sb"}], "optical_modes_by_where_symmetry_allows_them": {"Raman": "9Ag + 6Bg", "infrared": "5Au + 7Bu"}}, "ground_state": {"method": "r²SCAN", "program": "dft", "energy_above_hull_meV_per_atom": 36, "magnetic_order": "ferrimagnetic"}, "notes_on_the_results": {"notes": ["In r²SCAN the crystal has no gap, so any laser would be in resonance.", "A separate calculation of its harmonic spectrum, by frozen waves, found no imaginary mode at its own wavevectors.", "The remaining notes are on the crystal's structure and ground state.", "The crystal's relaxation began in space group R-3m with 10 atoms in the primitive cell, and didn't keep that symmetry.", "Learned potentials relaxed some other structures of this formula and put them higher, and DFT didn't calculate them, so one may still be lower."]}, "run_times": {"this_property": ["r²SCAN finite-difference Γ-point phonons with their ground state (10 atoms, 486 k-points, spin-polarised): 20 min on 16 vCPUs (AMD EPYC)."]}}